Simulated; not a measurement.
{"formula": "Cu15Nb2V3S20", "space_group": "P-42m", "property": "elastic stiffness", "method": {"name": "r²SCAN, from the stresses under strains of about 1% with the atoms relaxed, at 0 K", "program": "dft", "known_error": "In our tests of r²SCAN on semiconductors and insulators without moments, the bulk modulus was typically 6% from the measured one (167 crystals), and the shear modulus 4%, mostly too high (57)."}, "notes": ["The constants are the independent ones, in Voigt's notation, with x along a and y in the plane of a and b.", "The first three moduli are a polycrystal's, as Hill's means of Reuss's and Voigt's bounds, and they give the sound speeds and the Debye temperature. The hydrostatic bulk modulus is a single crystal's, in the limit of zero pressure. The minimum conductivity is Cahill's estimate of what vibrations alone would carry in the same solid fully disordered, at high temperature, and isn't the crystal's.", "An elastically stable crystal can still have unstable vibrations.", "The remaining notes are on the crystal's structure and ground state.", "r²SCAN puts Cu's and Ag's filled d levels too high, so such a compound's gap is typically 0.6 to 1.1 eV too narrow, and can close."], "structure": {"cell": {"a": 5.422, "c": 27.085}, "sites": [["Cu", "1a", 0, 0, 0], ["Cu", "2f", 0.5, 0, 0.5], ["Cu", "2g", 0, 0, 0.2034], ["Cu", "2g", 0, 0, 0.4011], ["Cu", "4m", 0, 0.5, 0.1015], ["Cu", "4m", 0, 0.5, 0.302], ["Nb", "2g", 0, 0, 0.1016], ["V", "1c", 0, 0, 0.5], ["V", "2g", 0, 0, 0.3021], ["S", "4n", 0.2351, 0.2351, 0.2553], ["S", "4n", 0.2353, 0.2353, 0.4533], ["S", "4n", 0.2353, 0.2353, 0.6512], ["S", "4n", 0.245, 0.245, 0.0519], ["S", "4n", 0.2454, 0.2454, 0.8489]], "relaxed_in": "r²SCAN", "starting_structure": "a calculated one from the Materials Project"}, "values": {"bulk_modulus_GPa": 45.2, "shear_modulus_GPa": 27.9, "young_modulus_GPa": 69.3, "poisson_ratio": 0.24, "elastically_stable": true, "elastic_constants_GPa": {"C11": 101, "C12": 17.6, "C13": 17.6, "C33": 100, "C44": 21.2, "C66": 21.3}, "density_g_per_cm3": 4.03, "hydrostatic_bulk_modulus_GPa": 45.2, "bulk_modulus_bounds_GPa": [45.2, 45.2], "shear_modulus_bounds_GPa": [26.4, 29.3], "universal_anisotropy_index": 0.55, "bulk_over_shear_modulus": 1.62, "young_moduli_along_x_y_z_GPa": [95.3, 95.3, 95.3], "linear_compressibilities_along_x_y_z_per_TPa": [7.37, 7.37, 7.37], "longitudinal_sound_speed_km_per_s": 4.52, "transverse_sound_speed_km_per_s": 2.63, "mean_sound_speed_km_per_s": 2.92, "debye_temperature_K": 320, "minimum_lattice_thermal_conductivity_W_per_m_K": 0.74}, "ground_state": {"method": "r²SCAN", "program": "dft", "energy_above_hull_meV_per_atom": 1, "magnetic_order": "none"}, "run_times": {"this_property": ["r²SCAN relaxation in a fixed cell for the elastic constants, 5 runs (40 atoms, 32 k-points): from 44 s (3 steps) to 2.2 min (5 steps) on 16 vCPUs (Intel Xeon), summing to 7.7 min."]}}